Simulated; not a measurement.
{"subject": "Segregation of Sn in place of Al to the coincidence interface of Al-terminated θ-CuAl2(001) with TiN(001)", "series": ["Guests in place of Al at the coincidence interface of Al-terminated θ-CuAl2(001) with TiN(001), in which the guest changes", "Sn in place of Al at the interfaces of CuAl2 (θ phase), in which the other material or the faces that meet changes"], "method": "Plane-wave PAW r²SCAN, at a cutoff of 510 eV, with no spin–orbit coupling, zero-point energy or entropy. The periodic cell has 136 sites and one guest for every 0.72 nm² of the interface, 8.5 Å from its images. Its size is fixed, and its second interface, whose atoms are held, is 15.1 Å away across the CuAl2. The learned potential PET-MAD proposed forms at the interface from 18 starts. r²SCAN relaxed 3 of those forms, mostly the likeliest to be lowest. The perfect crystal, in a cell of 96 sites, was searched likewise. Throughout, the perfect crystal included, the guest replaces one Al atom. It may prefer another sort of site, which isn't compared here. A guest beside a vacancy wasn't tried, and a large one may lie lower there. Nor was it tried on the sites of the TiN or inside that, where it may lie lower. Relaxations ran to 0.015 eV/Å, looser than the program's default, on 5 k-points with a Gaussian smearing of 0.25 eV. Each energy is a single point on 35 k-points, at a smearing of 0.15 eV, with a search for lower electronic states, extrapolated to no smearing. In those the program solves a few k-points and interpolates to the rest, which isn't its default, and the search's trials take a coarser mesh. The other cells' meshes are about as dense. The other methods are such single points on r²SCAN's lowest structures, scaled to their own volume of CuAl2: PBEsol (480 eV, lengths × 1.0011) and RPBE (480 eV, lengths × 1.0199). Neighbours are an element's atoms up to 1.25 times as far as its nearest. A Bader charge is left out where the program warned that the basins are ill-defined. A segregation energy is a form's energy less that of the guest's lowest form in the perfect crystal, so a negative one means that the interface binds it. Whether the guest would dissolve or precipitate isn't tested.", "known_errors": "In our tests on 6 cases at interfaces, twice the area moved the lowest segregation energy by 0.04 eV on average (8% of the mean size, and at most 0.11 eV), and the change in the work of separation by 0.07 eV on average (8% of the mean size, and at most 0.18 eV). Harder searches on other potentials found a form over 0.05 eV lower, in the bulk or at the interface, in none of 20 random cases, and on the faces in 4 of 20. None of those tests had a compound wire or SiO2. ", "lab_check": "Too few measurements could be compared to pass or fail our segregation energies at interfaces. Against the only one, a loosely measured enthalpy at Al's interface with Al₂O₃, r²SCAN bound the guest too weakly, by 57% of the measured size.", "clean_interface": {"method": "r²SCAN", "surface_cells_of_wire_and_partner": [1, 4], "angle_between_their_shortest_lattice_vectors_deg": 0.0, "wire_strain_percent": 0, "partner_principal_strains_percent": [0.3, 0.3], "wire_thickness_A": 15.1, "partner_thickness_A": 8.5, "wire_atoms_in_a_full_layer": 12, "wire_atoms_added_at_the_interface": 0, "wires_outer_layers": [{"atoms": 8, "spacing_from_the_partners_first_layer_A": 2.02}, {"atoms": 4, "spacing_from_the_partners_first_layer_A": 3.23}], "pairs_across_the_interface": {"Al-N": {"shortest_A": 1.96, "within_2.3_A": {"pairs_per_nm2": 11.1, "mean_A": 1.96}}, "Al-Ti": {"shortest_A": 2.92, "within_3.37_A": {"pairs_per_nm2": 44.4, "mean_A": 2.97}}, "Cu-N": {"shortest_A": 3.82}, "Cu-Ti": {"shortest_A": 3.28, "within_3.5_A": {"pairs_per_nm2": 5.6, "mean_A": 3.28}}}, "work_of_separation_J_m2": 1.68, "work_of_adhesion_against_a_perfect_face_J_m2": 1.68, "work_of_parting_one_layer_within_the_wire_J_m2": 2.53, "found_by": "learned potentials' searches over translations and the number of the wire's formula units, with the lowest forms relaxed in r²SCAN. The orientation and termination were chosen, and the interface was kept sharp."}, "in_the_perfect_crystal": [{"form": "in place of Al", "r²SCAN": {"site_without_the_guest": {"neighbours": "4 Cu at a mean 2.56 Å and 11 Al at a mean 3.04 Å", "Voronoi_volume_A3": 15.6}, "guest_to_neighbours_A": {"Cu": [2.65, 2.65, 2.65, 2.65], "Al": [2.74, 2.98, 2.98, 3.08, 3.08, 3.08, 3.08, 3.21, 3.22, 3.33, 3.33]}, "guest_Voronoi_volume_A3": 16.8, "largest_move_of_the_host_A": 0.17, "guest_Bader_charge_e": -0.36}}], "at_the_interface": [{"form": "in place of Al, 1.6 Å from the plane", "such_places_per_nm2": 11.11, "r²SCAN": {"site_without_the_guest": {"neighbours": "1 N at a mean 1.96 Å and 2 Cu at a mean 2.44 Å", "Voronoi_volume_A3": 15.6}, "guest_off_that_site_A": 1.32, "guest_to_neighbours_A": {"Cu": [2.56, 2.66], "Al": [2.71, 2.77, 2.91, 2.92, 3.11, 3.21], "Ti": [2.8, 3.45], "N": [2.91, 3.34, 3.48]}, "guest_Voronoi_volume_A3": 18.1, "largest_move_of_the_host_A": 1.13, "segregation_energy_eV": 0.16}}], "lowest_form": {"segregation_energy_eV": {"r²SCAN": 0.16, "PBEsol": 0.38, "RPBE": 0.17}, "agreement": "The methods agree on the sign. In r²SCAN, PBEsol and RPBE the guest prefers the bulk. They span 0.22 eV, or 58% of the largest."}, "cohesion": {"method": "The cell is parted between its two materials by 13 Å of vacuum, with a dipole correction, and relaxed. The change in the work of separation is the guest's energy on the faces less that in its lowest form at the interface (Rice and Wang's measure), so a positive one strengthens it and a negative one embrittles it. This is ideal brittle parting, with no plasticity, and it matters only as far as the guest gathers there. r²SCAN relaxed 2 of the potential's forms on the faces. The two materials stay joined at the cell's second interface.", "lab_check": "This sort missed its lab check, of the sign of a guest's effect on adhesion. With the guest in the lowest form that counted on either face, r²SCAN (in some cases r²SCAN+rVV10) had the right sign in 12 of 13 cases where it lowers a measured adhesion, and in 6 of 11 where it raises one (3 of 11 before we found values on oxides' faces unsound, and stopped counting them). With the guest kept on the wire's face those were 9 of 13 and 9 of 11. Most of the measurements are loose, and a bare face can be far more reactive than a real one.", "with_the_guest_on_the_face_of_the_wire": {"form": "in place of Al, 0.7 Å beyond the outermost plane of the face of CuAl2", "r²SCAN": {"site_without_the_guest": {"neighbours": "2 Cu at a mean 2.46 Å and 8 Al at a mean 3.01 Å"}, "guest_off_that_site_A": 0.79, "guest_to_neighbours_A": {"Cu": [2.71, 2.72], "Al": [2.92, 3.01, 3.01, 3.08, 3.47, 3.47, 3.64, 3.64]}, "largest_move_of_the_host_A": 0.21, "guest_Bader_charge_e": -0.07, "change_in_work_function_eV": 0.1, "segregation_energy_eV": -0.84}, "change_in_work_of_separation_eV_per_guest": {"r²SCAN": -1.01, "PBEsol": -1.11, "RPBE": -0.97}, "at_this_coverage": {"r²SCAN": {"J_m2": -0.22, "percent_of_the_clean_work": -13.4}}, "agreement": "The methods agree on the sign. In r²SCAN, PBEsol and RPBE it lowers the work of separation of the interface. They span 0.14 eV, or 13% of the largest."}, "with_the_guest_on_the_face_of_the_other_material": {"form": "2.1 Å beyond the outermost plane of the face of TiN, with one Al site left empty on the other face", "r²SCAN": {"site_without_the_guest": {"neighbours": "2 Cu at a mean 2.46 Å and 8 Al at a mean 3.01 Å"}, "guest_to_neighbours_A": {"N": [2.17]}, "largest_move_of_the_host_A": 0.29, "guest_Bader_charge_e": -0.16, "change_in_work_function_eV": 0.96, "segregation_energy_eV": 0.57}, "change_in_work_of_separation_eV_per_guest": {"r²SCAN": 0.41, "PBEsol": 0.54, "RPBE": 0.49}, "at_this_coverage": {"r²SCAN": {"J_m2": 0.09, "percent_of_the_clean_work": 5.4}}, "agreement": "The methods agree on the sign. In r²SCAN, PBEsol and RPBE it raises the work of this parting, which isn't the easiest. They span 0.13 eV, or 24% of the largest."}}, "structure": {"about": "The lowest form at the interface, relaxed in r²SCAN, in Å, from the guest outwards. The interface is normal to z.", "cell": [[6.001, 6.001, 0.0], [-6.001, 6.001, 0.0], [0.0, 0.0, 23.593]], "atoms": "Sn 0.00 0.00 0.00; Cu 2.40 0.53 -0.71; Cu -0.70 -2.48 -0.66; Al 0.19 1.52 -2.24; Al -1.75 -0.44 -2.11; Ti -0.67 0.50 2.67; N 0.77 -1.01 2.62; Al 1.40 -1.57 -2.02; Al -2.58 -1.30 0.47; Al 1.49 2.73 -0.02; Al -2.34 2.12 0.58; N 0.75 1.99 2.57; Ti 2.17 0.51 2.63; N -2.26 -1.02 2.45; Ti -0.72 -2.42 2.63; Cu -0.73 3.52 -0.67; Cu -3.74 0.54 -0.64; Al 3.68 -1.08 0.58; N -2.23 1.99 2.52; Cu 2.28 0.54 -3.19; Al 0.87 -3.86 0.59; Cu -0.71 -2.46 -3.16; Ti 2.23 -2.43 2.66; Al -2.76 2.57 -2.07; Ti -0.68 3.44 2.63; Al 0.26 -0.45 -4.38; Al 4.02 1.83 0.55; Ti -3.71 0.47 2.62; N 3.76 -1.00 2.54; Al 3.26 2.60 -2.08; N -0.74 0.50 4.70; N 0.77 -3.99 2.55; Al 4.35 -0.41 -2.06; Cu -0.73 3.56 -3.19; Ti 2.22 3.42 2.63; Ti 0.76 -1.01 4.72; Cu -3.73 0.54 -3.16; N 3.77 1.99 2.52; Al 0.23 -4.51 -2.03; Al -1.68 1.48 -4.43; Al 1.33 4.52 -2.07; Ti 0.77 2.02 4.70; N 2.27 0.50 4.68; Ti -2.26 -1.01 4.64; Al 1.35 2.59 -4.45; Al 0.51 5.28 0.53; N -0.74 -2.50 4.68; Al -2.76 -1.52 -4.42; Ti -2.25 2.00 4.66; N 0.75 5.01 2.51; Al 3.24 -1.51 -4.41; Al 1.32 -3.43 -4.39; N 2.27 -2.50 4.69; N -0.74 3.50 4.68; Ti 5.24 0.50 2.66; N -3.74 0.50 4.68; Cu 2.29 0.52 -5.60; Ti 3.77 -1.00 4.66; Cu -0.72 -2.48 -5.58; Ti 0.77 -4.00 4.65; N 2.26 3.50 4.69; Ti 3.79 1.99 4.66; Al 4.33 1.49 -4.41; Cu -0.72 3.52 -5.60; Cu -3.72 0.52 -5.59; Ti -0.73 0.50 6.79; Ti 0.76 5.02 4.65; N 0.77 -1.00 6.85; Al 0.24 1.48 -6.81; Al -1.67 -0.44 -6.82; N 5.27 0.50 4.70; Al 1.31 -1.51 -6.80; Al 0.23 5.58 -4.41; N 0.77 2.00 6.84; Ti 2.27 0.51 6.80; N -2.23 -1.00 6.82; Ti -0.74 -2.49 6.80; N -2.23 2.01 6.83; Ti 2.27 -2.50 6.80; Ti -0.73 3.50 6.80; Ti -3.73 0.49 6.79; Al -2.76 2.56 -6.81; N 3.77 -1.00 6.83; N 0.77 -4.00 6.83; Ti 2.27 3.50 6.79; Al 3.25 2.55 -6.82; N 3.77 2.00 6.83; Al 4.32 -0.45 -6.82; Al 0.25 -4.51 -6.80; Al 1.32 4.49 -6.81; Cu 2.28 0.51 -7.99; Cu -0.72 -2.49 -7.99; N 0.77 5.00 6.82; Ti 5.27 0.50 6.79; Cu -0.72 3.51 -7.99; Cu -3.72 0.51 -7.99; N -0.73 0.50 8.87; Ti 0.78 -1.00 8.91; Ti 0.76 2.00 8.91; N 2.27 0.50 8.89; Al 0.23 -0.45 -9.20; Ti -2.22 -0.99 8.91; N -0.73 -2.50 8.89; Ti -2.24 2.01 8.91; Al -1.68 1.47 -9.20; N 2.27 -2.50 8.87; N -0.73 3.50 8.89; Al 1.32 2.55 -9.21; N -3.73 0.50 8.89; Ti 3.78 -0.99 8.91; Al -2.77 -1.53 -9.20; Ti 0.76 -4.01 8.91; N 2.27 3.51 8.87; Al 3.23 -1.53 -9.20; Ti 3.76 2.01 8.91; Al 1.32 -3.45 -9.20; Ti 0.78 5.00 8.91; Al 4.32 1.47 -9.20; N 5.27 0.50 8.87; Cu 2.27 0.51 -10.39; Cu -0.73 -2.49 -10.38; Al 0.23 5.55 -9.20; Cu -0.73 3.51 -10.39; Cu -3.73 0.51 -10.38; Cu 2.27 0.50 10.80; Cu -0.73 -2.50 10.80; Cu -0.73 3.50 10.80; Cu -3.73 0.50 10.80; Al 0.27 1.50 -11.59; Al -1.72 -0.49 -11.59; Al 1.28 -1.50 -11.59; Al -2.73 2.51 -11.59; Al 3.27 2.51 -11.59; Al 4.28 -0.49 -11.59; Al 0.27 -4.50 -11.59; Al 1.28 4.50 -11.59"}, "run_times": ["relaxations with the learned potential PET-MAD, which propose the guest's sites, 3 runs (96 to 136 atoms): 87 to 185 s each on 16 vCPUs (AMD EPYC, Intel Xeon).", "r²SCAN relaxation, 13 runs (96 to 136 atoms): 83 to 693 s each on 8 vCPUs (AMD EPYC, AMD EPYC 9755, Intel Xeon, Intel Xeon 6975P-C).", "r²SCAN single point, with a search for lower electronic states, in the DFT code, 2 runs (96 atoms): 296 to 359 s each on 8 vCPUs (AMD EPYC).", "PBEsol stresses of the perfect crystal, for its lattice, in the DFT code (6 atoms): 51 s on 16 vCPUs (AMD EPYC).", "PBEsol single point, with a search for lower electronic states, in the DFT code, 2 runs (96 atoms): 147 to 186 s each on 8 vCPUs (AMD EPYC, Intel Xeon).", "RPBE stresses of the perfect crystal, for its lattice, in the DFT code (6 atoms): 49 s on 16 vCPUs (AMD EPYC).", "RPBE single point, with a search for lower electronic states, in the DFT code, 2 runs (96 atoms): 167 to 235 s each on 8 vCPUs (AMD EPYC).", "r²SCAN single point, with a search for lower electronic states, in the DFT code (136 atoms): 794 s on 16 vCPUs (AMD EPYC).", "r²SCAN single point, with a search for lower electronic states, in the DFT code, 3 runs (136 atoms): 40 to 56 s each on one H100.", "PBEsol single point, with a search for lower electronic states, in the DFT code, 3 runs (136 atoms): 23 to 31 s each on one H100.", "PBEsol single point, with a search for lower electronic states, in the DFT code (136 atoms): 371 s on 16 vCPUs (AMD EPYC).", "RPBE single point, with a search for lower electronic states, in the DFT code, 3 runs (136 atoms): 22 to 28 s each on one H100.", "RPBE single point, with a search for lower electronic states, in the DFT code (136 atoms): 401 s on 16 vCPUs (AMD EPYC).", "r²SCAN single point, with a search for lower electronic states, in the DFT code (136 atoms): 48 s on one H200.", "PBEsol single point, with a search for lower electronic states, in the DFT code (136 atoms): 27 s on one H200.", "RPBE single point, with a search for lower electronic states, in the DFT code (136 atoms): 24 s on one H200."]}